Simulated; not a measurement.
{"material": "amorphous Pr₀.₉Sc₀.₁O₁.₅ on monolayer MoS₂", "family": "amorphous insulators on monolayer channels", "design": {"channel": "MoS2", "host": "Pr", "guest": "Sc", "share": 0.1, "nitrogen": 0}, "what": "one periodic stack of amorphous Pr₀.₉Sc₀.₁O₁.₅ and monolayer MoS₂, with two interfaces", "formula": "Mo12Pr36Sc4H8O64S24", "method": "A stack is periodic, with one perfect trigonal prismatic sheet of 12 formula units between the two faces of a film of the insulator. The film was melted and quenched alone by the learned potential PET-MAD, with every mass set to 25 u, and four hydrogens on each face, which extra anions balance (two H₂O in an oxide). Restraints kept it within 21 Å, the anions apart, and each hydrogen on an anion near its face. That potential, with D3's dispersion, laid the sheet on the film and set the stack's height. Then r²SCAN+rVV10 relaxed its atoms for up to about eight steps at Γ, and r²SCAN at one other k-point lined up the sheet and the film's middle by the potentials at their atoms. The insulator's edges are medians over 6 cells of the glass alone, which PET-MAD quenched and r²SCAN relaxed. They are from PBE0 with 1/ε∞ of exact exchange, in one snapshot of PET-MAD's zero-point and 300 K vibrations. The sheet is cut from the 2H crystal, as r²SCAN+rVV10 relaxes that. Its edges are the free sheet's in HSE06, each moved as spin–orbit coupling moves r²SCAN's. The code is our DFT code, but for the crystal, the spin–orbit shifts and the glass's ε∞, which are VASP's.", "check_against_measurements": {"summary": "This method failed its check, against 20 barriers for holes by photoemission on MoS₂ and WS₂ of one or more layers. A change of insulator was 1.31 eV off (root mean square), where 0.5 was allowed and predicting no change gives 1.28. The values were 1.0 eV off, and the worst, one each of TiO₂ and ZnO, 2.5 eV. Three changes of channel on silica were 0.95 eV off, against 0.57. Six conduction edges by internal photoemission were from 0.4 eV too low to 1.4 eV too high. These figures are from before hydrogen was tethered to the anions in the melt. The channel's gap, which the barrier for electrons subtracts, is unchecked, as are the density, the permittivity and the bonds.", "properties": {}}, "known_limit": "Where our DFT code holds a lanthanide's 4f shell in the core, it uses pslibrary's PAW files with an added f projector. That projector was set by agreement with VASP, so a repeat in VASP isn't wholly independent.", "caveats": ["The barriers rest on the dipoles of the film's faces, which the potential and the assumed amount of hydrogen set, and the standard errors leave that out. The potential feels no long-range field, and nothing keeps a film unpolarised. So a stack's barriers are for the film's middle, between faces whose own can differ by 2 eV. An insulator that is grown on a sheet may meet it quite differently, and its screening of the sheet's gap isn't included.", "A stack has a gap if r²SCAN gives it over 0.3 eV at its one k-point. The others are averaged in, and the mean is unsound if they are the majority.", "The learned potential treated Pr as La. DFT has Pr with its 4f shell in the core, so the edges leave out any 4f levels.", "By our own rule, a cell is partly crystallised if its cations' strongest Bragg peak is over half a perfect crystal's. Glassy ones have 0.15 to 0.4 of it, and some lie between.", "The hybrid's gaps of these glasses can miss those of real films by about 2 eV either way. Silica's is 9.9 eV against a measured 8.9 (Afanas'ev and Stesmans, 2000).", "The quick quench leaves defects in some films, such as molecules of water, or silicon with under four anions."], "this_stack": {"electron_barrier_ev": 3.433, "hole_barrier_ev": -0.558, "r2scan_gap_at_one_k_point_ev": 0.471}, "mean_of_all_stacks": {"electron_barrier_ev": 3.476, "hole_barrier_ev": -0.607, "percent_with_a_gap": 75.0}, "partly_crystallised": false, "strongest_bragg_peak_of_the_cations": 0.287, "closest_pair_across_without_hydrogen": {"atoms": "S–O", "angstrom": 2.94}, "hydrogens_on_no_anion": 0, "oxygens_with_two_or_more_hydrogens": 0, "quench_ps": 14.7, "structure_from_learned_potential": {"lattice_angstrom": [[11.0, 0.0, 0.0], [-5.5, 9.526, 0.0], [0.0, 0.0, 24.878]], "sites_fractional": [["Mo", 0.1882, 0.6741, 0.0525], ["S", 0.8545, 0.3413, 0.9906], ["S", 0.8532, 0.3389, 0.1161], ["Mo", 0.3537, 0.0073, 0.0524], ["S", 0.0192, 0.6735, 0.9913], ["S", 0.023, 0.6729, 0.1165], ["Mo", 0.1874, 0.1722, 0.0552], ["S", 0.8554, 0.8407, 0.9955], ["S", 0.8559, 0.8414, 0.1171], ["Mo", 0.3552, 0.5059, 0.0539], ["S", 0.0229, 0.1736, 0.9919], ["S", 0.0207, 0.175, 0.1171], ["Mo", 0.5216, 0.8398, 0.0521], ["S", 0.1883, 0.506, 0.9908], ["S", 0.187, 0.5068, 0.1152], ["Mo", 0.5191, 0.3387, 0.0544], ["S", 0.1862, 0.0074, 0.9914], ["S", 0.1899, 0.0068, 0.1171], ["Mo", 0.6855, 0.6726, 0.0555], ["S", 0.3525, 0.3367, 0.9929], ["S", 0.3545, 0.3398, 0.1176], ["Mo", 0.8549, 0.0086, 0.0544], ["S", 0.5221, 0.6718, 0.9908], ["S", 0.519, 0.6751, 0.1166], ["Mo", 0.6879, 0.1734, 0.0528], ["S", 0.3546, 0.8402, 0.9891], ["S", 0.3565, 0.843, 0.1137], ["Mo", 0.8538, 0.5062, 0.0542], ["S", 0.521, 0.1749, 0.9907], ["S", 0.5204, 0.1724, 0.1153], ["Mo", 0.0237, 0.8407, 0.055], ["S", 0.6848, 0.5067, 0.9931], ["S", 0.6864, 0.5048, 0.1171], ["Mo", 0.0201, 0.3396, 0.0534], ["S", 0.6898, 0.0068, 0.9901], ["S", 0.6863, 0.0066, 0.1149], ["O", 0.2326, 0.7845, 0.3197], ["O", 0.3758, 0.3862, 0.6358], ["O", 0.5587, 0.4995, 0.4881], ["Pr", 0.0985, 0.8122, 0.3811], ["Pr", 0.6958, 0.8651, 0.7125], ["O", 0.9029, 0.9994, 0.7628], ["Pr", 0.3387, 0.1613, 0.6138], ["Pr", 0.7651, 0.2775, 0.6413], ["O", 0.5723, 0.9814, 0.4787], ["Pr", 0.9343, 0.49, 0.4864], ["Pr", 0.2974, 0.1963, 0.861], ["Pr", 0.4922, 0.1148, 0.7596], ["Pr", 0.8226, 0.9944, 0.8479], ["O", 0.2473, 0.8644, 0.8056], ["Pr", 0.0338, 0.714, 0.6045], ["O", 0.579, 0.3052, 0.5933], ["Pr", 0.5774, 0.5295, 0.5839], ["O", 0.4313, 0.9736, 0.5855], ["O", 0.8456, 0.6057, 0.2442], ["O", 0.2773, 0.7081, 0.2243], ["O", 0.428, 0.1476, 0.2764], ["Pr", 0.3622, 0.7794, 0.5133], ["O", 0.6274, 0.7818, 0.8042], ["O", 0.1322, 0.1379, 0.6844], ["O", 0.3144, 0.0037, 0.6867], ["O", 0.8532, 0.3406, 0.2739], ["Pr", 0.3119, 0.4024, 0.4775], ["O", 0.3885, 0.5742, 0.5512], ["O", 0.0459, 0.519, 0.3522], ["Pr", 0.3016, 0.2483, 0.313], ["Pr", 0.6251, 0.4649, 0.4036], ["O", 0.8861, 0.6305, 0.4286], ["O", 0.843, 0.6207, 0.5476], ["O", 0.3739, 0.6688, 0.4376], ["O", 0.9091, 0.5109, 0.6623], ["O", 0.5007, 0.8991, 0.7202], ["Pr", 0.0229, 0.7261, 0.8544], ["Pr", 0.3356, 0.386, 0.7316], ["O", 0.9415, 0.6913, 0.7711], ["O", 0.8359, 0.0542, 0.4145], ["Pr", 0.1556, 0.4151, 0.8588], ["O", 0.2169, 0.6885, 0.6564], ["O", 0.0297, 0.3469, 0.4513], ["O", 0.0689, 0.9934, 0.8648], ["O", 0.5659, 0.4839, 0.7704], ["O", 0.8155, 0.7755, 0.8805], ["O", 0.6414, 0.0507, 0.8215], ["O", 0.1325, 0.9579, 0.5711], ["Pr", 0.0483, 0.574, 0.2657], ["Pr", 0.6024, 0.8856, 0.3977], ["Pr", 0.2903, 0.5766, 0.355], ["O", 0.0391, 0.5316, 0.8363], ["O", 0.9054, 0.3177, 0.7529], ["Sc", 0.9957, 0.2035, 0.728], ["O", 0.9238, 0.8546, 0.3345], ["O", 0.9522, 0.8255, 0.669], ["O", 0.3504, 0.1952, 0.5087], ["O", 0.6726, 0.0541, 0.3255], ["Pr", 0.7554, 0.5645, 0.7125], ["O", 0.8372, 0.0974, 0.6674], ["Pr", 0.4267, 0.8077, 0.8104], ["Pr", 0.8019, 0.7554, 0.4809], ["O", 0.8046, 0.9129, 0.545], ["Pr", 0.9666, 0.0122, 0.6133], ["O", 0.1427, 0.2654, 0.794], ["Pr", 0.104, 0.9549, 0.7404], ["Pr", 0.8257, 0.1145, 0.2501], ["O", 0.6305, 0.1059, 0.2187], ["Pr", 0.447, 0.9316, 0.2723], ["Sc", 0.1848, 0.0072, 0.4938], ["O", 0.1378, 0.3965, 0.6921], ["Pr", 0.6393, 0.3143, 0.2436], ["O", 0.8067, 0.2742, 0.5453], ["Pr", 0.5718, 0.1791, 0.5096], ["O", 0.9252, 0.2299, 0.8748], ["O", 0.1914, 0.069, 0.3705], ["O", 0.1234, 0.5974, 0.5468], ["O", 0.2441, 0.432, 0.2725], ["Pr", 0.7041, 0.7045, 0.3011], ["Pr", 0.1912, 0.4517, 0.6026], ["O", 0.6731, 0.7073, 0.3965], ["O", 0.0062, 0.1795, 0.3227], ["Pr", 0.7986, 0.3082, 0.8338], ["O", 0.0093, 0.962, 0.4551], ["Pr", 0.0884, 0.5549, 0.736], ["Sc", 0.3771, 0.8793, 0.6565], ["O", 0.2971, 0.5775, 0.7843], ["O", 0.7167, 0.3172, 0.435], ["O", 0.5277, 0.2233, 0.8557], ["O", 0.7269, 0.8663, 0.2311], ["O", 0.5891, 0.4479, 0.3102], ["O", 0.2269, 0.8652, 0.4653], ["O", 0.099, 0.2338, 0.5567], ["Sc", 0.99, 0.0315, 0.3748], ["Pr", 0.8893, 0.1356, 0.5013], ["O", 0.3714, 0.4241, 0.8754], ["Pr", 0.878, 0.2771, 0.3699], ["O", 0.4946, 0.7506, 0.319], ["O", 0.6365, 0.2969, 0.7104], ["O", 0.784, 0.5083, 0.8736], ["O", 0.6421, 0.6645, 0.6655], ["O", 0.3245, 0.1745, 0.7744], ["Pr", 0.5999, 0.5755, 0.8503], ["O", 0.3615, 0.3996, 0.389], ["H", 0.2977, 0.6823, 0.1901], ["H", 0.6739, 0.8286, 0.1986], ["H", 0.3018, 0.4968, 0.2449], ["H", 0.8668, 0.6602, 0.2117], ["H", 0.7695, 0.4919, 0.9118], ["H", 0.5365, 0.1739, 0.8861], ["H", 0.8241, 0.7761, 0.9192], ["H", 0.0444, 0.9719, 0.9022]]}, "structure_after_r2scan": {"lattice_angstrom": [[11.0, 0.0, 0.0], [-5.5, 9.526, 0.0], [0.0, 0.0, 24.878]], "sites_fractional": [["Mo", 0.251, 0.7197, 0.0548], ["S", 0.9155, 0.3861, 0.9922], ["S", 0.918, 0.3858, 0.1185], ["Mo", 0.4186, 0.0534, 0.056], ["S", 0.0831, 0.7195, 0.9924], ["S", 0.0852, 0.719, 0.1185], ["Mo", 0.2507, 0.2193, 0.0554], ["S", 0.9181, 0.8859, 0.9949], ["S", 0.9179, 0.8867, 0.119], ["Mo", 0.4159, 0.5507, 0.0545], ["S", 0.0837, 0.2183, 0.9917], ["S", 0.0834, 0.2199, 0.118], ["Mo", 0.5842, 0.8868, 0.0557], ["S", 0.2499, 0.5524, 0.9913], ["S", 0.2493, 0.5505, 0.1164], ["Mo", 0.5828, 0.3851, 0.0555], ["S", 0.252, 0.0527, 0.9931], ["S", 0.2513, 0.0534, 0.1188], ["Mo", 0.7498, 0.7196, 0.0565], ["S", 0.4173, 0.3843, 0.9922], ["S", 0.4164, 0.3856, 0.1184], ["Mo", 0.9168, 0.0531, 0.0553], ["S", 0.5834, 0.7191, 0.9929], ["S", 0.5806, 0.7171, 0.1181], ["Mo", 0.751, 0.2192, 0.0556], ["S", 0.4184, 0.8874, 0.9924], ["S", 0.4179, 0.8866, 0.1182], ["Mo", 0.9174, 0.5525, 0.056], ["S", 0.5845, 0.2192, 0.9927], ["S", 0.5851, 0.2201, 0.1191], ["Mo", 0.0851, 0.8862, 0.0561], ["S", 0.7503, 0.5533, 0.994], ["S", 0.7493, 0.5517, 0.1185], ["Mo", 0.0825, 0.385, 0.0542], ["S", 0.7501, 0.0525, 0.9922], ["S", 0.7511, 0.0535, 0.1186], ["O", 0.2211, 0.764, 0.32], ["O", 0.3459, 0.3783, 0.6351], ["O", 0.5421, 0.4696, 0.4867], ["Pr", 0.0677, 0.7572, 0.3867], ["Pr", 0.6496, 0.84, 0.7153], ["O", 0.8634, 0.9675, 0.7601], ["Pr", 0.2828, 0.1438, 0.6108], ["Pr", 0.7325, 0.2621, 0.6435], ["O", 0.5703, 0.9712, 0.4825], ["Pr", 0.901, 0.4572, 0.4918], ["Pr", 0.2668, 0.176, 0.8501], ["Pr", 0.47, 0.108, 0.7549], ["Pr", 0.7825, 0.9975, 0.842], ["O", 0.2281, 0.8956, 0.8063], ["Pr", 0.0215, 0.6976, 0.5997], ["O", 0.5437, 0.2795, 0.6037], ["Pr", 0.5494, 0.5089, 0.5824], ["O", 0.4025, 0.9471, 0.5796], ["O", 0.8523, 0.5736, 0.2401], ["O", 0.2768, 0.7216, 0.2194], ["O", 0.4183, 0.1429, 0.2827], ["Pr", 0.3451, 0.7545, 0.5133], ["O", 0.577, 0.7843, 0.8113], ["O", 0.0936, 0.1157, 0.6785], ["O", 0.292, 0.9992, 0.6813], ["O", 0.8536, 0.324, 0.2777], ["Pr", 0.2934, 0.3641, 0.4748], ["O", 0.3584, 0.5375, 0.5437], ["O", 0.0476, 0.509, 0.3581], ["Pr", 0.2744, 0.2324, 0.3175], ["Pr", 0.6149, 0.4352, 0.4033], ["O", 0.8547, 0.5855, 0.4272], ["O", 0.8157, 0.5915, 0.5488], ["O", 0.3836, 0.6859, 0.4332], ["O", 0.8864, 0.492, 0.6584], ["O", 0.4631, 0.8858, 0.7201], ["Pr", 0.9909, 0.7254, 0.8522], ["Pr", 0.3065, 0.3807, 0.7275], ["O", 0.925, 0.6864, 0.7678], ["O", 0.8375, 0.0389, 0.4165], ["Pr", 0.1083, 0.3846, 0.8475], ["O", 0.1931, 0.6802, 0.6576], ["O", 0.0103, 0.3268, 0.4579], ["O", 0.0707, 0.9705, 0.8821], ["O", 0.5514, 0.5354, 0.7549], ["O", 0.7769, 0.7862, 0.8818], ["O", 0.6103, 0.0557, 0.8192], ["O", 0.0933, 0.9312, 0.567], ["Pr", 0.0563, 0.5565, 0.2679], ["Pr", 0.5994, 0.8799, 0.3998], ["Pr", 0.297, 0.5775, 0.3557], ["O", 0.0453, 0.5554, 0.8388], ["O", 0.9208, 0.3055, 0.7696], ["Sc", 0.9656, 0.1753, 0.7238], ["O", 0.9305, 0.8287, 0.3334], ["O", 0.948, 0.7997, 0.6679], ["O", 0.3232, 0.1738, 0.5107], ["O", 0.6658, 0.0509, 0.3278], ["Pr", 0.7521, 0.5759, 0.7053], ["O", 0.7921, 0.0723, 0.6697], ["Pr", 0.3687, 0.7858, 0.8044], ["Pr", 0.7758, 0.7227, 0.4813], ["O", 0.7765, 0.8861, 0.5389], ["Pr", 0.9105, 0.9559, 0.6151], ["O", 0.1063, 0.2141, 0.793], ["Pr", 0.0874, 0.9466, 0.7369], ["Pr", 0.8135, 0.095, 0.2566], ["O", 0.6147, 0.0857, 0.2167], ["Pr", 0.4319, 0.927, 0.2776], ["Sc", 0.1607, 0.9793, 0.4896], ["O", 0.0962, 0.3706, 0.687], ["Pr", 0.6418, 0.3052, 0.2513], ["O", 0.7751, 0.2536, 0.5504], ["Pr", 0.5412, 0.1514, 0.5144], ["O", 0.8838, 0.2229, 0.8813], ["O", 0.1891, 0.0817, 0.3864], ["O", 0.1056, 0.5753, 0.5457], ["O", 0.2132, 0.4301, 0.2697], ["Pr", 0.6999, 0.6933, 0.3047], ["Pr", 0.1547, 0.4155, 0.597], ["O", 0.6646, 0.6979, 0.3961], ["O", 0.002, 0.1515, 0.3222], ["Pr", 0.7615, 0.3083, 0.8287], ["O", 0.9852, 0.8947, 0.4481], ["Pr", 0.0552, 0.5339, 0.731], ["Sc", 0.3503, 0.8699, 0.6531], ["O", 0.2646, 0.5569, 0.7758], ["O", 0.6961, 0.2827, 0.4358], ["O", 0.4989, 0.2079, 0.8535], ["O", 0.7445, 0.8556, 0.2292], ["O", 0.5942, 0.4478, 0.3094], ["O", 0.2109, 0.8396, 0.4667], ["O", 0.0595, 0.1908, 0.5609], ["Sc", 0.9809, 0.0002, 0.3776], ["Pr", 0.8501, 0.1095, 0.5051], ["O", 0.3365, 0.4078, 0.8691], ["Pr", 0.8814, 0.264, 0.3749], ["O", 0.4996, 0.7518, 0.3148], ["O", 0.6666, 0.3132, 0.734], ["O", 0.7451, 0.5109, 0.8653], ["O", 0.6584, 0.6936, 0.6497], ["O", 0.3216, 0.1912, 0.7625], ["Pr", 0.5621, 0.5775, 0.8417], ["O", 0.3537, 0.3986, 0.385], ["H", 0.323, 0.6871, 0.1966], ["H", 0.657, 0.8178, 0.2096], ["H", 0.2841, 0.4841, 0.2432], ["H", 0.8736, 0.6514, 0.2166], ["H", 0.7242, 0.4879, 0.9029], ["H", 0.5044, 0.1259, 0.8645], ["H", 0.7852, 0.7763, 0.9199], ["H", 0.9926, 0.9584, 0.9032]]}, "definitions": "The barrier for holes is the channel's valence edge less the insulator's, and that for electrons is the insulator's conduction edge less the channel's. By our own rule, the glass's valence edge passes over one filled level for every 20 anions, which in oxides usually puts it 0.2 to 0.7 eV under the highest, and with nitrogen can put it further. Its conduction edge passes over up to as many empty levels that are spread over fewer than ten atoms.", "run_times": ["r²SCAN and HSE06 on the channel in our DFT code, 2 runs (3 to 12 atoms): 8 to 30 s each on 16 vCPUs (AMD EPYC, Intel Xeon).", "melt, quench and vibrations of the glass with PET-MAD, 6 runs (95 atoms): 1,530 to 3,794 s each on 4 vCPUs (AMD EPYC).", "r²SCAN relaxation of the glass in our DFT code, 6 runs (95 atoms): 206 to 412 s each on 16 vCPUs (AMD EPYC).", "levels of the glass in our DFT code, once with HSE06 and twice with dielectric-dependent PBE0, 6 runs (95 atoms): 290 to 715 s each on 16 vCPUs (AMD EPYC, Intel Xeon).", "melt and quench of the film with PET-MAD, 16 runs (112 atoms): 1,298 to 3,862 s each on 4 vCPUs (AMD EPYC, Intel Xeon).", "relaxation of the sheet on the film with PET-MAD and D3, 16 runs (148 atoms): 189 to 588 s each on 4 vCPUs (AMD EPYC, Intel Xeon).", "r²SCAN+rVV10 relaxation of the stack in our DFT code, 16 runs (148 atoms): 79 to 340 s each on 16 vCPUs (AMD EPYC, Intel Xeon)."]}